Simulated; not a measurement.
{"formula": "Sm2TbYN4", "space_group": "P2/m", "property": "relaxed structure and formation energy", "method": {"name": "r²SCAN", "program": "our DFT code", "known_error": "On compounds of trivalent lanthanides with 4f in the core in our tests, it missed measured volumes by 1.5% and five formation enthalpies by 0.1 eV per atom on average. Its competing phases and elements may have used any of our builds. Put on one zero, their energies agreed within 0.13 meV per atom in nine of ten, but about one magnetic run in fifty ended in another state."}, "notes": ["A learned potential took the relaxation's first steps, and DFT finished it. No distortion of lower symmetry was looked for, except any that an order of spins or orbitals brings, so the crystal may be unstable against one.", "The hull is built from a list of measured and predicted phases of these elements, in the same method. Most of those were relaxed by a learned potential and then loosely by DFT, which in a few left the potential's cell as it was.", "A label such as Sm1 counts that element's sites, in the structure's order.", "Our list of phases has no other structure of this formula, so none was compared.", "Sm and Tb are calculated as trivalent, with their 4f electrons held in the core, so those moments and levels are left out. Their PAW files are pslibrary's, regenerated with an added f projector that was set by agreement with VASP.", "Holding 4f in the core leaves false steps in formation energy from one lanthanide to the next. The energy above the hull mostly cancels these steps. A frozen 4f shell overstates the lanthanides' contraction. In our r²SCAN tests against measured cells, insulators' volumes were typically 2% too large with Pr or Nd and 1 to 2% too small with Dy to Tm, against 0.5% too large with Y, La or Lu. Sm's empty 4f level may really lie below the conduction band, and narrow the gap."], "caution": "Some of these results are doubtful; see the notes after them.", "values": {"formation_energy_eV_per_atom": -1.84, "energy_above_hull_meV_per_atom": 7, "band_gap_eV": 0.29, "gap_is_direct": true, "least_direct_gap_eV": 0.29, "density_g_per_cm3": 8.11, "volume_Å3_per_atom": 15.47, "magnetic_order_without_4f_moments": "none", "dimensions_of_bonding": 3, "is_polar": false, "nearest_neighbours_Å": {"Tb–N": 2.47, "Y–N": 2.47, "Sm–N": 2.51}, "neighbours": {"Sm1": "6 N at 2.51 Å, 6 Sm at 3.52 Å, 4 Tb at 3.52 Å and 2 Y at 3.52 Å [SmN₆ octahedron]", "Sm2": "6 N at 2.51 Å, 6 Sm at 3.52 Å, 4 Y at 3.52 Å and 2 Tb at 3.52 Å [SmN₆ octahedron]", "Tb": "6 N at 2.47 Å, 2 Tb at 3.52 Å, 4 Y at 3.52 Å and 6 Sm at 3.52 Å [TbN₆ octahedron]", "Y": "6 N at 2.47 Å, 2 Y at 3.52 Å, 4 Tb at 3.52 Å and 6 Sm at 3.52 Å [YN₆ octahedron]", "N1": "1 Y at 2.47 Å, 2 Tb at 2.47 Å and 3 Sm at 2.51 Å", "N2": "2 Y at 2.47 Å, 1 Tb at 2.47 Å and 3 Sm at 2.51 Å"}, "lowest_mixture_of_other_formulas": [{"formula": "SmN", "space_group": "Fm-3m", "share_of_atoms": 0.5, "formation_energy_eV_per_atom": -1.745, "structure_is_from": "the Materials Project"}, {"formula": "Tb5YN6", "space_group": "C2/m", "share_of_atoms": 0.25, "formation_energy_eV_per_atom": -1.942, "structure_is_from": "Alexandria"}, {"formula": "TbY5N6", "space_group": "C2/m", "share_of_atoms": 0.25, "formation_energy_eV_per_atom": -1.955, "structure_is_from": "Alexandria"}], "energy_above_that_mixture_meV_per_atom": 7}, "structure": {"cell": {"a": 6.102, "b": 3.523, "c": 6.105, "beta": 109.46}, "sites": [["Sm", "1a", 0, 0, 0], ["Sm", "1e", 0.5, 0.5, 0], ["Tb", "1f", 0, 0.5, 0.5], ["Y", "1g", 0.5, 0, 0.5], ["N", "2m", 0.2485, 0, 0.7441], ["N", "2n", 0.2525, 0.5, 0.2562]], "relaxed_in": "r²SCAN", "before_relaxation": {"source": "a calculated one from the Alexandria database", "space_group": "P2/m", "cell": {"a": 6.127, "b": 3.539, "c": 6.129, "beta": 109.43}, "sites": [["Sm", "1a", 0, 0, 0], ["Sm", "1e", 0.5, 0.5, 0], ["Tb", "1f", 0, 0.5, 0.5], ["Y", "1g", 0.5, 0, 0.5], ["N", "2m", 0.2483, 0, 0.7443], ["N", "2n", 0.2522, 0.5, 0.2559]]}}, "notes_on_the_results": {"notes": ["With a gap as narrow as this crystal's, r²SCAN can put the wrong valley lowest, as it does in Ge.", "Through its 6 N, Sm1 shares edges with 6 Sm, 4 Tb and 2 Y, and corners with 6 Y. Through its 6 N, Sm2 shares edges with 6 Sm, 2 Tb and 4 Y, and corners with 6 Tb. Through its 6 N, Tb shares edges with 6 Sm, 2 Tb and 4 Y, and corners with 6 Sm. Through its 6 N, Y shares edges with 6 Sm, 4 Tb and 2 Y, and corners with 6 Sm.", "The formation energy is relative to rhombohedral Sm, hcp Tb (taken without spin, though weak 5d moments would lower that metal by about 20 meV per atom in r²SCAN with 4f frozen), hcp Y (ferromagnetic in r²SCAN, unlike the real metal; the moments lower that metal by about 40 meV per Y atom) and N₂ molecules.", "No moments survive from a start with parallel spins.", "The band gap is direct, at Γ. The conduction bands are as low at the zone-boundary point k = (0.5, 0.5, −0.5), to within 0.01 eV. Here k is in the reciprocal axes of the conventional cell.", "In r²SCAN, a gap as narrow as this crystal's is often half the real one, or less."]}, "run_times": {"relaxation_and_ground_state": ["The learned potential PET-OMat, first guess at the structure, which DFT may not use (8 atoms): 11 s on 4 vCPUs (AMD EPYC).", "Our DFT code, r²SCAN single point, 5 runs (8 atoms): from 8 s (96 k-points, light settings) to 15 s (324 k-points) on 4 vCPUs (Intel Xeon), summing to 62 s.", "Our DFT code, r²SCAN relaxation (8 atoms, 144 k-points, 6 steps): 13 s on 4 vCPUs (Intel Xeon).", "Our DFT code, r²SCAN single point with band energies (8 atoms, 200 k-points, bands at 297 k-points): 11 s on 16 vCPUs (Intel Xeon).", "Our DFT code, r²SCAN single point with band energies (8 atoms, 200 k-points, bands at 22 k-points): 12 s on 4 vCPUs (Intel Xeon).", "Together these used 9.5 vCPU-minutes."]}}